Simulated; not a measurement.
{"title": "Selective deposition: binding and first reactions of Ru(tmm)(CO)₃ [tricarbonyl(trimethylenemethane)ruthenium] on amorphous MoO₃ with 4.1 OH per nm² (a model of molybdenum's native oxide)", "notation": "A star marks what is bound to the surface. ·H marks a molecule or ligand that has taken up a hydrogen. tmm is trimethylenemethane and CO is carbonyl.", "series": [{"series": "Selective deposition: Ru(tmm)(CO)₃ [tricarbonyl(trimethylenemethane)ruthenium] on each surface", "what_changes": "the surface"}, {"series": "Selective deposition: each precursor on amorphous MoO₃ with 4.1 OH per nm² (a model of molybdenum's native oxide)", "what_changes": "the precursor"}], "method": {"slab": "The slab is a free film of fixed area, which a learned potential quenched from the melt, gave three split water molecules on top, and annealed. r²SCAN+rVV10 then relaxed it, and found no lower form in three anneals of 2 ps from 600 K. Its lower part is held, and its back is bare. For this record DFT relaxed all but the 43 held atoms of the slab's 105 (Mo₂₄H₆O₇₅), in a periodic cell of 13.00 by 13.00 Å at 120° (1.46 nm²) that is 32.5 Å high.", "dft": "Plane-wave PAW DFT, with a cutoff of 540 eV (around which the plane waves fade out), the Γ point alone, Gaussian smearing of 0.01 eV and a dipole correction. Each gas is one molecule in a box, at the same cutoff. Structures were converged on r²SCAN+rVV10's own forces, to 0.03 eV/Å unless a doubt says otherwise, by our optimiser, in which a learned potential only chooses the next point. Each energy is then a single point with a search for lower electronic states, magnetic ones included. The values in HSE06-D3(BJ), optB88-vdW, rev-vdW-DF2 and ωB97M-V are such single points on r²SCAN+rVV10's structures, and not those methods' own minima or saddles. The values on a finer k-mesh are single points on the same structures. ωB97M-V was run only where r²SCAN+rVV10 gives the slab a gap of over 1.2 eV in all the states concerned.", "search_for_poses": "Poses of the whole molecule were proposed by the learned potential PET-MAD-S 1.6.0 and another learned potential, from 240 starts and by brief heating. DFT relaxed 7 of the lowest. The bound state is the lowest that stayed whole, of those and of the reactions' own starts, and a lower one may exist.", "search_for_reactions": "The sorts of reaction were chosen by rule, from the molecule's groups and the face's sites. Each was searched with the potential PET-MAD (PET-MAD-S 1.6, learned from r²SCAN without spin), with D3(BJ) added, from many docked starts at a few sites of each kind and from the lowest poses, by climbing from half-made bonds and by driving them. A second search with a learned potential proposed further paths. DFT followed the likeliest paths of the likeliest sorts, going by their tops and by how firmly their products are held. A product is its own path's, where one was joined, and a lower one may lie at another site. A saddle has a negative curvature in DFT, and was followed down on both sides. No barrier was searched for between the gas, the bound state and a path's own start. A lower path, or another reaction altogether, may exist.", "warnings": "The optimiser's points go through the program's interface for dynamics, which can warn of a trajectory's energy whenever the search jumps to an unrelated structure. A real change of electronic state at a given structure shows against its single point, and is then listed as a doubt.", "states": "All of these are r²SCAN+rVV10's, unless a key names another method. An atom's number is its place in the cell, and a bonded neighbour is any atom within about 1.3 times the sum of the covalent radii, which at a saddle can be a mere contact. Energies count from the surface before the step, with any arriving gas far away. An imaginary wavenumber is from DFT's curvature along a direction that the optimiser's model gave, so its size is a lower limit. Atoms' moments are Hirshfeld's. A slab's gap and edges are those of the whole thin slab at its k-points, surface states and underside included, so they aren't the material's own. Where a molecule has no bound empty level, its LUMO is a state of its box. The dipole is the whole cell's, and is positive where its positive end is on top. Lists of vibrations hold the other atoms still, and so can give a smaller imaginary one. Positions are those of the molecule and the atoms that hold it, with the vacuum along +z."}, "known_errors": ["This method's transition states missed our check against measurements: r²SCAN+rVV10 put 18 of 19, mostly of small molecules on silicon and metals, lower against the gas than experiments do, and was off by 0.38 eV on average (76% of their mean size, or 3.7 decades in a rate at 250 °C), and rev-vdW-DF2 by 0.30 eV (59%). A second check judged r²SCAN+rVV10's mean errors by pass marks that we fixed beforehand. Its measurements are mostly of small molecules, and its desorptions mostly of weakly bound ones, near 200 K. The 55 free-energy barriers to desorption from metals were 22% off, mostly too high, which passes, but is no better than guessing one value for all (rev-vdW-DF2 was 30% off, mostly too low, and misses). Without Au and Ag r²SCAN+rVV10's error is 32%, which would miss. The 31 on bare oxides and graphite were 18% off, which passes (rev-vdW-DF2 was 29% off, and misses). The 20 prefactors of desorption were 1.5 decades off, mostly too high, which only just passes, but is no better than guessing one value for all. The 16 free-energy barriers to a first reaction on metals were 26% off, mostly too low, which misses (rev-vdW-DF2 was 26% off, mostly too low, and misses). The 14 free-energy barriers to a layer's decomposition on metals were 51% off, mostly too high, which misses, and is no better than guessing one value for all (rev-vdW-DF2 was 50% off, and misses). The worst was four times too high, in a perfect layer that left its fragments no free site, and 3 more layers gave no value. The 10 chances that a precursor reacts at a collision were 4.2 decades off, too high in 8, which misses, and is no better than guessing one value for all (rev-vdW-DF2 was 4.0 decades off, too high in 8, and misses). About half of those references are our estimates from the dose that saturates a face, whereas the calculation is for its best site. The 12 chances that H₂ or CH₄ reacts at a collision with a metal were 1.6 decades off, too high in 12, which passes (rev-vdW-DF2 was 1.0 decades off, too high in 10, and passes). The 43 full layers' densities were 27% off, which misses. On metals the outcome was right for 42 of 43 molecules that react on heating, and 18 of 27 that leave whole, which misses. Another 5 of its slowest cases hadn't ended. No rate was checked for a precursor of Mo, Ru or Hf, on a native oxide, or for any precursor on a layer.", "In r²SCAN+rVV10, 39 bound states moved by 0.02 eV on average (1% of the binding), and by 0.2 eV at most. The tops of 34 fastest reactions moved by 0.11 eV (11% of the barrier): four were lower by 0.1 to 0.5 eV, and three were higher, the worst by 0.8 and 1.2 eV. Once a slower reaction's top fell by 0.5 eV, which made it the fastest. Both searches share their potentials and their rules for sites, so they can miss the same path.", "Outside the rates, energies are electronic ones, extrapolated to no smearing, with no zero-point, thermal or entropy terms and no spin–orbit coupling. They hold for this slab and coverage, and the slab's size wasn't varied for this case.", "The face is one ideal slab, without steps, defects or impurities other than any that its description names, and it carries one such molecule in each cell.", "These are calculated steps on ideal slabs, and no forecast of whether or where a film grows, even where the methods agree. A rule that we built on such steps called 22 of 50 published cases of selective deposition rightly (44%), where always saying “no selectivity” gets 25."], "doubts": ["This is one patch of 1.5 nm² of one glass, whose sites differ from each other and from other patches'. It has a hollow about 5 Å deep. All of its Mo is Mo(VI), where a real native oxide has lower oxides and the metal beneath it, which can take or give electrons.", "Some of these results are doubtful; see the notes after them."], "binding": {"value": {"quantity": "adsorption energy, which is negative where it binds. With its sign turned it's the barrier to desorption, if none lies in the way of adsorption", "eV": {"r²SCAN+rVV10": -0.77, "HSE06-D3(BJ)": -0.72, "optB88-vdW": -0.91, "rev-vdW-DF2": -0.65, "r²SCAN+rVV10 on a finer k-mesh": -0.77}, "agreement": "The slab's 4 methods with dispersion agree on the sign, and span 0.26 eV, or 34% of r²SCAN+rVV10's value."}, "relaxed_poses_above_the_lowest_in_r²SCAN+rVV10_eV": "0.00, 0.01, 0.06, 0.10 (it reacted), 0.15, 0.20 (it reacted), 0.76 (it reacted). These are the relaxations' own energies, before any search for a lower magnetic state.", "held_by": "1 hydrogen bond between its O and the face's H", "shortest_distances_Å": {"its O to the face's H": 2.04}, "states": {"the surface alone": {"bonded_neighbours_Å": {"O96": "Mo45 1.66", "H101": "O100 0.96"}, "bader_charges_e": {"O96": -0.67, "H101": 0.62}, "gap_eV": {"r²SCAN+rVV10": 2.29, "HSE06-D3(BJ)": 3.31}, "band_edges_from_the_vacuum_eV": {"r²SCAN+rVV10": {"highest_filled": -8.36, "lowest_empty": -6.07}, "HSE06-D3(BJ)": {"highest_filled": -9.15, "lowest_empty": -5.84}}, "dipole_e_Å": 0.27}, "the free molecule": {"bonded_neighbours_Å": {"Ru106": "C119 1.91, C117 1.91, C121 1.91, C108 2.08, C107 2.24, C110 2.24, C109 2.24", "C117": "O118 1.14, Ru106 1.91", "O122": "C121 1.14"}, "bader_charges_e": {"Ru106": 0.9, "C117": 1.01, "O122": -1.19}, "homo_lumo_gap_eV": {"r²SCAN+rVV10": 5.03, "HSE06-D3(BJ)": 5.85}}, "the bound molecule": {"bonded_neighbours_Å": {"O96": "Mo45 1.66", "H101": "O100 0.97", "Ru106": "C121 1.90, C117 1.92, C119 1.92, C108 2.09, C110 2.24, C107 2.25, C109 2.25", "C117": "O118 1.14, Ru106 1.92", "O122": "C121 1.15"}, "bader_charges_e": {"O96": -0.69, "H101": 0.64, "Ru106": 0.9, "C117": 1.01, "O122": -1.24, "sum over the atoms from the gas": 0.03}, "gap_eV": {"r²SCAN+rVV10": 0.91, "HSE06-D3(BJ)": 1.51}, "dipole_e_Å": 0.38}}, "vibrations": {"method": "r²SCAN+rVV10, harmonic, with imaginary wavenumbers written as negative", "moving_atoms": "C7H7O3Ru", "zero_point_energy_less_the_reactants_eV": 0.02, "wavenumbers_per_cm": [3593, 3229, 3224, 3222, 3132, 3127, 3125, 2103, 2046, 1974, 1506, 1493, 1492, 1370, 1369, 1049, 1047, 996, 969, 933, 912, 912, 883, 830, 826, 795, 772, 588, 565, 560, 548, 497, 480, 478, 469, 466, 441, 437, 432, 391, 351, 346, 125, 113, 103, 100, 88, 83, 63, 47, 38, 33, 19, 10]}, "positions_Å": "Mo45 -6.25 4.74 14.87; O96 -7.71 4.91 15.65; O100 -3.88 9.27 17.34; H101 -4.58 8.73 17.73; Ru106 -8.14 5.43 19.14; C107 -10.19 4.68 19.70; C108 -10.16 5.94 19.02; C109 -9.77 5.88 17.65; C110 -9.59 7.02 19.77; H111 -10.37 4.67 20.77; H112 -10.49 3.80 19.16; H113 -9.60 6.80 17.11; H114 -10.06 5.01 17.06; H115 -9.43 7.97 19.27; H116 -9.76 7.06 20.84; C117 -7.55 3.79 18.35; O118 -7.23 2.81 17.86; C119 -7.34 5.17 20.86; O120 -6.89 5.03 21.91; C121 -6.81 6.58 18.44; O122 -6.01 7.29 18.00"}, "notes_on_the_binding": ["HSE06-D3(BJ)'s values are less sure, since the program warned of the surface alone and the bound molecule (dispersion reference change)."], "reactions": [{"sort": "addition of the face's O–H to its tmm ligand and its Ru", "equation": "O–H* + Ru(tmm)(CO)₃ → O–Ru(CO)₃(tmm·H)*", "reacting_bonds": {"where_the_path's_search_began": "at an OH bonded to one Mo, with that group's own hydrogen", "bonds_to_form": ["H98–C107", "Ru106–O97"], "bonds_to_break": ["O97–H98"], "bonds_free_to_break_or_stay": ["Ru106–C107"]}, "outcome": "One saddle was found on the path. DFT relaxed another start to a lower form of the product than the path's end, and that gives the reaction energy. No way to it was joined.", "values": [{"quantity": "barrier, from the bound molecule to the highest saddle", "eV": {"r²SCAN+rVV10": 0.82, "HSE06-D3(BJ)": 0.7, "optB88-vdW": 0.91, "rev-vdW-DF2": 0.84, "r²SCAN+rVV10 on a finer k-mesh": 0.82}, "agreement": "The slab's 4 methods with dispersion span 0.21 eV, or 26% of r²SCAN+rVV10's value."}, {"quantity": "energy of the highest saddle, from the reactants apart", "eV": {"r²SCAN+rVV10": 0.05, "HSE06-D3(BJ)": -0.02, "optB88-vdW": 0.0, "rev-vdW-DF2": 0.18, "ωB97M-V": 0.07, "r²SCAN+rVV10 on a finer k-mesh": 0.05}, "agreement": "The slab's 5 methods with dispersion lie on both sides of zero, and span 0.20 eV, about a value near zero."}, {"quantity": "reaction energy with all the products on the surface, from the reactants apart", "eV": {"r²SCAN+rVV10": -1.53, "HSE06-D3(BJ)": -1.53, "optB88-vdW": -1.55, "rev-vdW-DF2": -1.27, "ωB97M-V": -1.63, "r²SCAN+rVV10 on a finer k-mesh": -1.53}, "agreement": "The slab's 5 methods with dispersion agree on the sign, and span 0.36 eV, or 24% of r²SCAN+rVV10's value."}], "notes": ["Where two minima follow each other on the path, the saddle between them wasn't located. They can differ in conformation or in bonding.", "HSE06-D3(BJ)'s values are less sure, since the program warned of the surface before the step, the path's start, the saddle, the path's end and the products together on the surface (dispersion reference change)."], "states": [{"state": "the path's start", "is": "a minimum", "energy_eV": -0.39, "lengths_Å": {"H98–C107": 2.15, "Ru106–O97": 3.55, "O97–H98": 0.99, "Ru106–C107": 2.26}, "bonded_neighbours_Å": {"O97": "H98 0.99, Mo73 1.82", "H98": "O97 0.99", "Ru106": "C117 1.91, C121 1.91, C119 1.92, C108 2.08, C109 2.25, C110 2.25, C107 2.26", "C107": "H112 1.08, H111 1.08, C108 1.43, Ru106 2.26"}, "bader_charges_e": {"O97": -1.06, "H98": 0.62, "Ru106": 0.87, "C107": -0.21, "sum over the atoms from the gas": 0.08}, "gap_eV": {"r²SCAN+rVV10": 1.52, "HSE06-D3(BJ)": 2.14}, "dipole_e_Å": 0.69}, {"state": "the saddle", "is": "a saddle", "energy_eV": 0.05, "lengths_Å": {"H98–C107": 1.38, "Ru106–O97": 3.14, "O97–H98": 1.34, "Ru106–C107": 2.34}, "angles_deg": {"O97–H98–C107": 151, "Ru106–C107–H98": 64, "H98–O97–Ru106": 32, "C107–Ru106–O97": 55}, "imaginary_wavenumber_per_cm": 1110, "bonded_neighbours_Å": {"O97": "Mo73 1.75", "H98": "C107 1.38", "Ru106": "C121 1.88, C117 1.93, C119 1.94, C108 2.08, C110 2.26, C109 2.26, C107 2.34", "C107": "H112 1.09, H111 1.09, H98 1.38, C108 1.47, Ru106 2.34"}, "bader_charges_e": {"O97": -0.93, "H98": 0.36, "Ru106": 0.94, "C107": -0.25, "sum over the atoms from the gas": 0.46}, "gap_eV": {"r²SCAN+rVV10": 2.32, "HSE06-D3(BJ)": 3.23}, "dipole_e_Å": 1.39}, {"state": "intermediate 1", "is": "a minimum", "energy_eV": -0.29, "lengths_Å": {"H98–C107": 1.16, "Ru106–O97": 3.31, "O97–H98": 2.93, "Ru106–C107": 2.5}}, {"state": "the path's end", "is": "a minimum", "energy_eV": -1.36, "lengths_Å": {"H98–C107": 1.09, "Ru106–O97": 2.09, "O97–H98": 2.6, "Ru106–C107": 3.31}, "bonded_neighbours_Å": {"O97": "Mo73 1.75, Ru106 2.09", "H98": "C107 1.09", "Ru106": "C121 1.86, C117 1.94, C119 1.94, C109 2.26, C110 2.29, C108 2.29, O97 2.09", "C107": "H112 1.09, H98 1.09, H111 1.09, C108 1.49"}, "bader_charges_e": {"O97": -0.94, "H98": 0.05, "Ru106": 1.07, "C107": 0.05, "sum over the atoms from the gas": 0.78}, "gap_eV": {"r²SCAN+rVV10": 1.95, "HSE06-D3(BJ)": 2.67}, "dipole_e_Å": 1.25}, {"state": "the products together on the surface", "bonded_neighbours_Å": {"O97": "Mo73 1.76, Ru106 2.10", "H98": "C107 1.09", "Ru106": "C121 1.86, C117 1.93, C119 1.93, C110 2.23, C109 2.25, C108 2.28, O97 2.10", "C107": "H111 1.09, H98 1.09, H112 1.09, C108 1.50"}, "bader_charges_e": {"O97": -0.95, "H98": 0.01, "Ru106": 1.07, "C107": 0.04}, "gap_eV": {"r²SCAN+rVV10": 2.23, "HSE06-D3(BJ)": 2.91}, "dipole_e_Å": 1.3}], "vibrations_at_its_top": {"method": "r²SCAN+rVV10, harmonic, with imaginary wavenumbers written as negative", "moving_atoms": "C7H7O4Ru", "zero_point_energy_less_the_reactants_eV": -0.1, "wavenumbers_per_cm": [3232, 3228, 3191, 3128, 3126, 3095, 2149, 2090, 2074, 1513, 1510, 1447, 1404, 1360, 1331, 1212, 1056, 1044, 1003, 977, 942, 938, 925, 858, 848, 814, 759, 703, 581, 571, 535, 495, 482, 456, 451, 447, 441, 437, 420, 391, 366, 329, 301, 271, 155, 124, 110, 104, 92, 89, 72, 61, 50, 39, 23, 19, -1106]}, "positions_Å": {"the saddle": "Mo73 11.36 -0.84 16.32; O97 11.07 0.34 17.57; H98 11.80 1.14 18.36; Ru106 12.24 0.88 20.43; C107 12.54 2.28 18.57; C108 12.98 2.75 19.89; C109 14.14 2.11 20.40; C110 11.93 3.09 20.79; H111 11.72 2.86 18.15; H112 13.34 2.06 17.87; H113 14.47 2.35 21.41; H114 14.88 1.74 19.71; H115 12.18 3.37 21.80; H116 11.01 3.48 20.37; C117 13.03 -0.79 19.88; O118 13.54 -1.77 19.59; C119 10.38 0.35 20.37; O120 9.28 0.07 20.36; C121 12.40 0.48 22.26; O122 12.52 0.27 23.38", "the products together on the surface": "Mo73 11.35 -0.93 16.27; O97 11.03 0.11 17.65; H98 10.86 3.20 21.75; Ru106 11.43 0.31 19.69; C107 11.59 3.41 20.98; C108 11.37 2.60 19.74; C109 12.46 2.17 18.95; C110 10.08 2.07 19.46; H111 12.60 3.29 21.37; H112 11.47 4.45 20.68; H113 13.46 2.45 19.26; H114 12.33 1.99 17.90; H115 9.79 1.89 18.43; H116 9.28 2.29 20.16; C117 12.89 -0.94 19.57; O118 13.74 -1.70 19.57; C119 10.01 -0.97 20.00; O120 9.16 -1.70 20.17; C121 11.75 0.48 21.52; O122 11.95 0.56 22.64"}}, {"sort": "scission of one of its C–H bonds", "equation": "Ru(tmm)(CO)₃ → C₇H₅O₃Ru* + H*, by C–H scission", "reacting_bonds": {"where_the_product's_search_began": "at a C bonded to one C, two H and one Ru, with the molecule's H brought to an OH bonded to one Mo, and its C to an O atom bonded to one Mo", "bonds_to_form": ["H113–O56", "C109–O38"], "bonds_to_break": ["C109–H113"]}, "outcome": "No path for this step was found, so the barrier is unknown. The search ended thus: “The search hadn't ended after 540 DFT calculations.” The product is the lowest that a separate search with the potential found, relaxed by DFT.", "values": [{"quantity": "reaction energy with all the products on the surface, from the reactants apart", "eV": {"r²SCAN+rVV10": -1.22, "HSE06-D3(BJ)": -1.51, "optB88-vdW": -1.06, "rev-vdW-DF2": -0.83, "r²SCAN+rVV10 on a finer k-mesh": -1.22}, "agreement": "The slab's 4 methods with dispersion agree on the sign, and span 0.68 eV, or 56% of r²SCAN+rVV10's value."}], "notes": ["HSE06-D3(BJ)'s values are less sure, since the program warned of the surface before the step and the surface after the step (dispersion reference change)."], "states": [{"state": "the surface after the step", "is": "a minimum", "energy_eV": -1.22, "lengths_Å": {"H113–O56": 1.0, "C109–O38": 1.35, "C109–H113": 2.96}, "bonded_neighbours_Å": {"O38": "C109 1.35, Mo73 1.87", "O56": "H99 0.99, H113 1.00, Mo73 2.11", "C109": "H114 1.09, O38 1.35, C108 1.45, Ru106 2.28", "H113": "O56 1.00"}, "bader_charges_e": {"O38": -1.12, "O56": -1.22, "C109": 0.45, "H113": 0.67, "sum over the atoms from the gas": 1.52}, "moments_muB": {"cell": 0.0, "Mo45": -0.67, "Mo57": 0.46, "Mo73": 0.18, "Mo21": 0.12}, "gap_eV": {"r²SCAN+rVV10": 0.4, "HSE06-D3(BJ)": 1.02}, "band_edges_from_the_vacuum_eV": {"r²SCAN+rVV10": {"highest_filled": -5.75, "lowest_empty": -5.35}, "HSE06-D3(BJ)": {"highest_filled": -6.17, "lowest_empty": -5.15}}, "dipole_e_Å": 0.61, "other_bonds_since_the_reactants": "O23–H98 formed, and O97–H98 parted"}], "notes_on_the_results": {"doubts": ["By the surface after the step, O97–H98 parted too. The energies include that."]}}, {"sort": "loss of its CO to the gas", "equation": "Ru(tmm)(CO)₃ → Ru(tmm)(CO)₂* + CO", "outcome": "All the structures that it had calculated, on any proposed path, were then linked to their near neighbours. The top that is given is the highest structure on the lowest such chain from the whole molecule to a product of this sort, perhaps at another site. That product is the one given on the surface. Any doubts or notes on a saddle or a path are the first search's. The by-product was then taken away and the rest relaxed by DFT, with no saddle for its leaving searched for.", "doubts": ["Its top is the highest structure on the lowest way through all that DFT's search calculated, and may be no true saddle.", "Some of these results are doubtful; see the notes after them."], "values": [{"quantity": "barrier, from the bound molecule to the approximate top", "eV": {"r²SCAN+rVV10": 1.56, "HSE06-D3(BJ)": 1.75, "optB88-vdW": 1.4, "rev-vdW-DF2": 1.52, "r²SCAN+rVV10 on a finer k-mesh": 1.56}, "agreement": "The slab's 4 methods with dispersion span 0.35 eV, or 22% of r²SCAN+rVV10's value."}, {"quantity": "energy of the approximate top, from the reactants apart", "eV": {"r²SCAN+rVV10": 0.79, "HSE06-D3(BJ)": 1.03, "optB88-vdW": 0.48, "rev-vdW-DF2": 0.86, "r²SCAN+rVV10 on a finer k-mesh": 0.79}, "agreement": "The slab's 4 methods with dispersion agree on the sign, and span 0.55 eV, or 70% of r²SCAN+rVV10's value."}, {"quantity": "reaction energy with all the products on the surface, from the reactants apart", "eV": {"r²SCAN+rVV10": 0.23, "HSE06-D3(BJ)": 0.5, "optB88-vdW": -0.1, "rev-vdW-DF2": 0.28, "r²SCAN+rVV10 on a finer k-mesh": 0.23}, "agreement": "The slab's 4 methods with dispersion disagree on the sign, and span 0.60 eV, or 261% of r²SCAN+rVV10's value."}, {"quantity": "reaction energy with the by-product in the gas, from the reactants apart", "eV": {"r²SCAN+rVV10": 0.41, "HSE06-D3(BJ)": 0.68, "optB88-vdW": 0.12, "rev-vdW-DF2": 0.42, "r²SCAN+rVV10 on a finer k-mesh": 0.41}, "agreement": "The slab's 4 methods with dispersion agree on the sign, and span 0.56 eV, or 137% of r²SCAN+rVV10's value."}, {"quantity": "desorption energy of the by-product, which includes the surface's relaxation afterwards, with no barrier searched for", "eV": {"r²SCAN+rVV10": 0.18, "HSE06-D3(BJ)": 0.18, "optB88-vdW": 0.22, "rev-vdW-DF2": 0.14, "r²SCAN+rVV10 on a finer k-mesh": 0.18}, "agreement": "The slab's 4 methods with dispersion agree on the sign, and span 0.08 eV, or 44% of r²SCAN+rVV10's value."}], "notes": ["HSE06-D3(BJ)'s values are less sure, since the program warned of the surface before the step, the path's start, the saddle, the path's end, the surface after the step, the approximate top, the products together on the surface and the product without its by-product (dispersion reference change, gap may close, unstable filling)."], "states": [{"state": "the approximate top", "lengths_Å": {"Ru106–O96": 2.38, "Ru106–C119": 2.7}, "bonded_neighbours_Å": {"O96": "Mo45 1.70, Ru106 2.38", "Ru106": "C117 1.88, C121 1.89, C108 2.09, C109 2.15, C110 2.29, C107 2.31, O96 2.38", "C119": "O120 1.13"}, "bader_charges_e": {"O96": -0.77, "Ru106": 0.92, "C119": 1.15}, "gap_eV": {"r²SCAN+rVV10": 0.25, "HSE06-D3(BJ)": 0.72}, "dipole_e_Å": 0.44}, {"state": "the products together on the surface", "bonded_neighbours_Å": {"O96": "Mo45 1.73, Ru106 2.00", "Ru106": "C117 1.90, C121 1.91, C108 2.08, C109 2.19, C107 2.26, C110 2.26, O96 2.00", "C119": "O120 1.13"}, "bader_charges_e": {"O96": -0.83, "Ru106": 1.01, "C119": 1.21}, "gap_eV": {"r²SCAN+rVV10": 0.87, "HSE06-D3(BJ)": 1.36}, "dipole_e_Å": 0.47}, {"state": "the product without its by-product", "bonded_neighbours_Å": {"O96": "Mo45 1.73, Ru106 2.00", "Ru106": "C117 1.90, C121 1.91, C108 2.08, C109 2.19, C107 2.26, C110 2.26, O96 2.00"}, "bader_charges_e": {"O96": -0.83, "Ru106": 1.01}, "gap_eV": {"r²SCAN+rVV10": 0.89, "HSE06-D3(BJ)": 1.39}, "dipole_e_Å": 0.47}], "notes_on_the_results": {"doubts": ["The single point of the saddle, whose energy is the one used, lies 0.05 eV below the run that made its structure, so the two are probably in different electronic states."]}}], "other_sorts_that_were_searched": [{"sort": "a reaction in which its C bonds to the face's O", "equation": "Ru(tmm)(CO)₃ → RuC₇H₆O₃*, with new covalent bonds", "outcome": "A proposed pose had this reaction, but DFT found no way to it from the gas."}], "rates": {"about": "Rates are by transition-state theory, from each named method's energies on r²SCAN+rVV10's structures, with a value for each temperature. The spread is the range of the methods' logarithms. rev-vdW-DF2 and optB88-vdW are close kin, so their agreement shows little. Gases are ideal, with their translation, rigid rotation, symmetry number and spin. Calculated vibrations are r²SCAN+rVV10's harmonic ones, of the whole molecule and of the surface's light atoms that it engages. A small imaginary one counts as real, and any under 50 cm⁻¹ is raised to that. Estimated vibrations come from a rule of ours, which turns a gas's rigid motions into soft vibrations and is fitted to calculated ones, so their prefactors are only typical ones. On 919 calculated states, most of them outside that fit, it misses the free energy's thermal part by 12% on average (about 13-fold in a rate at 280 °C), and by far more with bulky ligands, so it's shifted to match a like calculated state where there is one. Every site is taken to cover 0.2 nm², to match the calculated one, to ignore its neighbours and to trap each molecule that strikes it while it's empty. Desorption follows from that by detailed balance. “At once” marks a constant over kT/h, about 10¹³ s⁻¹, where this theory fails and no spread is given. A reaction's rate is how fast an unreacted site is converted for good, if that were its only reaction. A product can fall back until its by-product leaves, or until a further step uses it up, which is assumed to take a second. Only the time that a site spends unreacted is counted, so a rate can exceed that step's. The rate includes the wait for a molecule, so it can't exceed the collisions, and methods that all reach that limit may still differ on the barrier. Tunnelling, other conformers and a weakly bound molecule's free gliding are left out, so the spread isn't the whole error. These are single steps on an ideal face, and not rates of growth.", "celsius": [150, 250, 350, 450], "gas_pressure_Pa": 10, "log10_collisions_with_a_site_per_second": [4.2, 4.2, 4.1, 4.1], "the_whole_molecule": {"vibrations": "calculated", "entropy_of_adsorption_J_per_mol_K_at_250_C_and_1_bar": -178, "desorption": {"log10_prefactor_per_second_at_250_C": 17.3, "arrhenius_activation_energy_eV_at_250_C": {"r²SCAN+rVV10": 0.66, "rev-vdW-DF2": 0.54, "optB88-vdW": 0.8, "HSE06-D3(BJ)": 0.6}, "log10_rate_constant_per_second": {"r²SCAN+rVV10": [9.4, 10.9, 11.9, 12.6], "rev-vdW-DF2": [10.8, 12.0, 12.9, "at once"], "optB88-vdW": [7.7, 9.6, 10.8, 11.6], "HSE06-D3(BJ)": [10.0, 11.4, 12.4, 13.0], "spread": [3.1, 2.4, 2.1, null]}}, "log10_share_of_sites_taken_if_it_did_not_react": {"r²SCAN+rVV10": [-5.2, -6.8, -7.8, -8.5], "rev-vdW-DF2": [-6.6, -7.9, -8.7, -9.3], "optB88-vdW": [-3.5, -5.4, -6.6, -7.5], "HSE06-D3(BJ)": [-5.8, -7.3, -8.2, -8.9], "spread": [3.1, 2.5, 2.1, 1.8]}}, "reactions": [{"equation": "O–H* + Ru(tmm)(CO)₃ → O–Ru(CO)₃(tmm·H)*", "note": "By r²SCAN+rVV10 at 350 °C its product mostly falls back, so its rate rests on the assumed further step, and would be higher if that is quicker.", "vibrations": "calculated", "over_its_transition_state_from_the_bound_molecule": {"log10_prefactor_per_second_at_250_C": 12.9, "arrhenius_activation_energy_eV_at_250_C": {"r²SCAN+rVV10": 0.73, "rev-vdW-DF2": 0.74, "optB88-vdW": 0.82, "HSE06-D3(BJ)": 0.61}, "log10_rate_constant_per_second": {"r²SCAN+rVV10": [4.2, 5.9, 7.0, 7.8], "rev-vdW-DF2": [4.0, 5.7, 6.9, 7.7], "optB88-vdW": [3.2, 5.0, 6.3, 7.2], "HSE06-D3(BJ)": [5.7, 7.0, 8.0, 8.7], "spread": [2.5, 2.0, 1.7, 1.5]}}, "log10_reverse_rate_constant_per_second": {"r²SCAN+rVV10": [-4.0, -0.7, 1.5, 3.2], "rev-vdW-DF2": [-2.4, 0.6, 2.6, 4.1], "optB88-vdW": [-3.5, -0.4, 1.8, 3.4], "HSE06-D3(BJ)": [-3.2, -0.1, 2.1, 3.6], "ωB97M-V": [-5.4, -1.8, 0.6, 2.3], "spread": [3.0, 2.4, 2.0, 1.8]}, "log10_rate_of_first_reaching_its_product_per_site_per_second": {"r²SCAN+rVV10": [-1.0, -0.9, -0.8, -0.7], "rev-vdW-DF2": [-2.5, -2.1, -1.9, -1.6], "optB88-vdW": [-0.3, -0.4, -0.4, -0.3], "HSE06-D3(BJ)": [-0.2, -0.2, -0.3, -0.2], "spread": [2.3, 1.9, 1.6, 1.4]}, "log10_rate_per_site_per_second_if_it_were_the_only_reaction": {"r²SCAN+rVV10": [-1.0, -1.0, -2.3, -3.9], "rev-vdW-DF2": [-2.5, -2.8, -4.4, -5.7], "optB88-vdW": [-0.3, -0.5, -2.2, -3.7], "HSE06-D3(BJ)": [-0.2, -0.5, -2.3, -3.8], "spread": [2.3, 2.3, 2.2, 2.0]}}, {"equation": "Ru(tmm)(CO)₃ → C₇H₅O₃Ru* + H*, by C–H scission", "note": "No path was found, so it has no rate."}, {"equation": "Ru(tmm)(CO)₃ → Ru(tmm)(CO)₂* + CO", "note": "An approximate top stands in for its transition state, so its rate is rough.", "vibrations": "calculated", "over_its_transition_state_from_the_bound_molecule": {"log10_prefactor_per_second_at_250_C": 13.8, "log10_rate_constant_per_second": {"r²SCAN+rVV10": [-4.6, -1.1, 1.3, 3.0], "rev-vdW-DF2": [-4.1, -0.7, 1.6, 3.3], "optB88-vdW": [-2.7, 0.5, 2.6, 4.2], "HSE06-D3(BJ)": [-6.9, -2.9, -0.2, 1.7], "spread": [4.2, 3.4, 2.8, 2.5]}}, "log10_rate_per_site_per_second_if_it_were_the_only_reaction": {"r²SCAN+rVV10": [-9.8, -7.9, -6.5, -5.5], "rev-vdW-DF2": [-10.6, -8.5, -7.1, -6.0], "optB88-vdW": [-6.1, -4.9, -4.0, -3.4], "HSE06-D3(BJ)": [-12.7, -10.2, -8.5, -7.2], "spread": [6.6, 5.3, 4.5, 3.8]}}]}, "notes_on_the_results": {"doubts": ["D3's coefficients for Mo switch near these structures, by a step of about 0.18 eV for each such atom, so HSE06-D3(BJ)'s values are less sure."]}, "run_times": ["placing of the adsorbate's starts, by geometry alone: 5 s on 4 vCPUs (AMD EPYC).", "relaxations with a learned potential, and not DFT, 2 runs (122 atoms): 1 to 52 s each on one shared H100.", "anneals by molecular dynamics, and relaxations with a learned potential, and not DFT, 6 runs (120 to 122 atoms): 33 to 68 s each on one shared H100.", "search for poses with the learned potential PET-MAD-S 1.6.0 and D3 (122 atoms): 1,970 s on 16 vCPUs (AMD EPYC).", "r²SCAN+rVV10 relaxation, with the learned potential PET-MAD choosing the steps, 25 runs (105 to 122 atoms): 105 to 2,213 s each on 16 vCPUs (AMD EPYC, Intel Xeon).", "r²SCAN+rVV10 single point, with a search for lower electronic states, 42 runs (105 to 122 atoms): 158 to 2,296 s each on 16 vCPUs (AMD EPYC, Intel Xeon).", "r²SCAN+rVV10 relaxation of a molecule in the DFT code, with the learned potential PET-MAD choosing the steps, 2 runs (2 to 17 atoms): 42 to 63 s each on 8 vCPUs (AMD EPYC, Intel Xeon).", "r²SCAN+rVV10 single point of a molecule in the DFT code, with a search for lower electronic states, 4 runs (2 to 17 atoms): 44 to 130 s each on 8 vCPUs (AMD EPYC, Intel Xeon).", "search for the step's paths with the learned potential PET-MAD and D3(BJ), 3 runs (122 atoms): 5,107 to 8,211 s each on 16 vCPUs (AMD EPYC, Intel Xeon).", "first guesses at the step's saddles with the learned potential PET-MAD and D3(BJ), 3 runs (122 atoms): 558 to 929 s each on 16 vCPUs (AMD EPYC).", "searches for saddles and their ends with a learned potential, and not DFT, 9 runs (122 atoms): 14 to 410 s each on one shared H100.", "turning groups about their bonds, with no energies, 3 runs: 2 to 3 s each on 4 vCPUs (AMD EPYC, Intel Xeon).", "checks of the proposed structures with the learned potential PET-MAD and D3(BJ), 3 runs (122 atoms): 430 to 922 s each on 8 vCPUs (AMD EPYC).", "r²SCAN+rVV10 search for saddles and their ends in the DFT code, with the learned potential PET-MAD choosing the steps, 3 runs (122 atoms): 13,430 to 14,268 s each on 16 vCPUs (AMD EPYC, Intel Xeon).", "rev-vdW-DF2 single point of a molecule in the DFT code, with a search for lower electronic states, 2 runs (2 to 17 atoms): 16 to 36 s each on 8 vCPUs (AMD EPYC, Intel Xeon).", "optB88-vdW single point of a molecule in the DFT code, with a search for lower electronic states, 2 runs (2 to 17 atoms): 16 to 38 s each on 8 vCPUs (AMD EPYC, Intel Xeon).", "HSE06-D3(BJ) single point of a molecule in the DFT code, with a search for lower electronic states (17 atoms): 16 s on one H200.", "ωB97M-V single point of a molecule in the DFT code, with a search for lower electronic states (17 atoms): 24 s on one H200.", "rev-vdW-DF2 single point, with a search for lower electronic states, 12 runs (105 to 122 atoms): 54 to 216 s each on 16 vCPUs (AMD EPYC, Intel Xeon).", "optB88-vdW single point, with a search for lower electronic states, 12 runs (105 to 122 atoms): 58 to 601 s each on 16 vCPUs (AMD EPYC, Intel Xeon).", "HSE06-D3(BJ) single point, with a search for lower electronic states, 2 runs (105 to 122 atoms): 22 to 25 s each on one H100.", "ωB97M-V single point, with a search for lower electronic states, 3 runs (105 to 122 atoms): 2,584 to 5,705 s each on 16 vCPUs (AMD EPYC, Intel Xeon).", "rev-vdW-DF2 single points on 3 structures in the DFT code, with a search for lower electronic states (122 atoms): 193 s on 16 vCPUs (AMD EPYC).", "optB88-vdW single points on 3 structures in the DFT code, with a search for lower electronic states (122 atoms): 168 s on 16 vCPUs (AMD EPYC).", "HSE06-D3(BJ) single points on 3 structures in the DFT code, with a search for lower electronic states (122 atoms): 62 s on one H200.", "ωB97M-V single points on 3 structures in the DFT code, with a search for lower electronic states (122 atoms): 153 s on one H200.", "r²SCAN+rVV10 single points on 3 structures in the DFT code, with a search for lower electronic states (122 atoms): 6,547 s on 16 vCPUs (Intel Xeon).", "search for the lowest product with the learned potential PET-MAD and D3(BJ), 2 runs (122 atoms): 330 to 533 s each on 16 vCPUs (AMD EPYC, Intel Xeon).", "r²SCAN+rVV10 search near a path's top in the DFT code, with the learned potential PET-MAD choosing the steps, 3 runs (122 atoms): 880 to 1,975 s each on 16 vCPUs (AMD EPYC, Intel Xeon).", "HSE06-D3(BJ) single point, with a search for lower electronic states (122 atoms): 21 s on one H200.", "r²SCAN+rVV10 search for saddles and their ends in the DFT code, with the learned potential PET-MAD choosing the steps, 3 runs (122 atoms): 2,051 to 12,118 s each on 32 vCPUs (AMD EPYC, Intel Xeon).", "HSE06-D3(BJ) single point, with a search for lower electronic states, 9 runs (120 to 122 atoms): 608 to 2,301 s each on 16 vCPUs (AMD EPYC, Intel Xeon).", "HSE06-D3(BJ) single point of a molecule in the DFT code, with a search for lower electronic states (2 atoms): 15 s on 8 vCPUs (Intel Xeon).", "rev-vdW-DF2 single points on 4 structures in the DFT code, with a search for lower electronic states (122 atoms): 389 s on 16 vCPUs (AMD EPYC).", "optB88-vdW single points on 4 structures in the DFT code, with a search for lower electronic states (122 atoms): 399 s on 16 vCPUs (AMD EPYC).", "HSE06-D3(BJ) single points on 4 structures in the DFT code, with a search for lower electronic states (122 atoms): 6,832 s on 16 vCPUs (Intel Xeon).", "r²SCAN+rVV10 single points on 4 structures in the DFT code, with a search for lower electronic states (122 atoms): 7,080 s on 16 vCPUs (Intel Xeon).", "r²SCAN+rVV10 force constants by finite differences in the DFT code, 17 runs (105 to 122 atoms): 87 to 2,405 s each on 16 vCPUs (AMD EPYC, Intel Xeon).", "r²SCAN+rVV10 force constants by finite differences in the DFT code, 2 runs (2 to 17 atoms): 58 to 810 s each on 8 vCPUs (AMD EPYC, Intel Xeon)."]}